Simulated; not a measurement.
{"formula": "CaAuBi", "space_group": "F-43m", "property": "surface energy and work function", "of": {"face": "(1 1 1)", "terminations": ["Bi, with Au at 0.99 Å beneath it as cut", "Ca, with Au at 0.99 Å beneath it as cut"]}, "method": {"name": "r²SCAN+rVV10 on a slab", "program": "dft", "known_error": "In our r²SCAN tests, work functions were 0.2 eV too low on average and up to 0.7 (37 faces of 16 crystals), and five elements' mean surface energies within 21% of measurement; compounds' are untested."}, "notes": ["The surface stress is rough: in our test on one face of a metal, it went from 0.8 to 1.9 N/m with the mesh and the thickness.", "The cut breaks 14.7 Ca–Bi (3.43 Å), 4.9 Au–Bi (2.97 Å) and 4.9 Ca–Au (2.97 Å) bonds per nm², for the two new faces together.", "The slab's two sides differ, so its energy and stress are their means, and any pair of numbers is in the order of the terminations.", "The slab is bare and stoichiometric. A learned potential (PET-OMat) chose its cut and starting positions, from which r²SCAN+rVV10 relaxed it, with its middle held. A reconstruction may have been missed, and no other thickness was tried.", "The values leave out spin–orbit coupling."], "caution": "The crystal's structure or ground state is in some doubt; see the notes after the results.", "values": {"mean_surface_energy_J_per_m2": 1.08, "work_function_eV": [5.04, 2.83], "mean_tensile_surface_stress_averaged_over_directions_N_per_m": 0.7, "outer_atoms_move_out_from_slab_middle_A": [{"Bi": -0.02}, {"Ca": -0.13}]}, "structure": {"cell": {"a": 6.866}, "sites": [["Ca", "4a", 0, 0, 0], ["Au", "4c", 0.25, 0.25, 0.25], ["Bi", "4b", 0.5, 0.5, 0.5]], "relaxed_in": "r²SCAN+rVV10", "starting_structure": "a measured one from the Crystallography Open Database", "slab": {"atoms": 12, "thickness_A": 15.9, "surface_cell": {"a": 4.86, "b": 4.86, "gamma": 120.0}}}, "ground_state": {"method": "r²SCAN+rVV10", "program": "dft", "energy_above_hull_meV_per_atom": 0, "magnetic_order": "none"}, "notes_on_the_results": {"notes": ["The remaining notes are on the crystal's structure and ground state.", "Learned potentials relaxed some other structures of this formula and put them higher, and DFT didn't calculate them, so one may still be lower."]}, "run_times": {"this_property": ["The learned potential PET-OMat, first guess at the structure, which DFT may not use (3 atoms): 7 s on 4 vCPUs (AMD EPYC).", "The learned potential PET-OMat, screening and relaxations of candidate slabs, 3 runs (at most 112 atoms): from 22 s (1 face) to 2.1 min (8 faces) on 16 vCPUs, summing to 3.1 min.", "r²SCAN+rVV10 relaxation in a fixed cell, 4 runs (cell with vacuum): from 18 s (12 atoms, 64 k-points, 4 steps) to 2.3 min (36 atoms, 24 k-points, 6 steps) on 16 vCPUs (AMD EPYC), summing to 4.5 min.", "r²SCAN+rVV10 single point, 5 runs: from 15 s (12 atoms, 144 k-points, cell with vacuum) to 1.9 min (36 atoms, 48 k-points, cell with vacuum) on 16 vCPUs (AMD EPYC), summing to 4.5 min.", "r²SCAN+rVV10 single point, 3 runs: from 36 s (3 atoms, 2,448 k-points) to 77 s (3 atoms, 2,592 k-points) on 4 vCPUs (AMD EPYC), summing to 2.9 min.", "Together these used 3.4 vCPU-hours.", "These runs were for 4 cuts of its faces together."]}}